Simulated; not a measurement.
{"formula": "Zr8Si", "space_group": "I4/mmm", "property": "plasma frequency and Fermi velocity", "method": {"name": "r²SCAN", "program": "The DFT code and BoltzTraP2 26.3.1", "known_error": "In our tests on 28 metals, its plasma frequencies missed the measured ones by 13% in the median and were mostly too high, most of all in the magnets Fe and FeSn, at 1.7 and 2.6 times the measured."}, "notes": ["BoltzTraP2 interpolated the bands from 692 irreducible k-points. The sums over the Fermi surface are at 300 K, without spin–orbit coupling. The plasma frequency is Drude's, unscreened. All electrons are taken to have one mean free path λ, which isn't calculated. Correlations that make electrons heavier are left out."], "values": {"plasma_frequency_eV": 3.05, "rms_fermi_velocity_1e5_m_per_s": 2.98, "resistivity_times_mean_free_path_1e-16_ohm_m2": 17.2, "lowest_plasma_frequency_eV": 2.94, "highest_plasma_frequency_eV": 3.1, "resistivity_times_mean_free_path_along_best_axis_1e-16_ohm_m2": 16.6, "resistivity_times_mean_free_path_along_worst_axis_1e-16_ohm_m2": 17.5}, "structure": {"cell": {"a": 9.577, "c": 4.268}, "sites": [["Zr", "8h", 0.3422, 0.3422, 0], ["Zr", "8i", 0.3279, 0, 0], ["Si", "2a", 0, 0, 0]], "relaxed_in": "r²SCAN", "starting_structure": "a calculated one from the Alexandria database"}, "ground_state": {"method": "r²SCAN", "program": "dft", "energy_above_hull_meV_per_atom": 140, "magnetic_order": "none"}, "notes_on_the_results": {"notes": ["The plasma frequency is 3.10 eV in the ab plane and 2.94 along c, with a root mean square of 3.05. On their own k-mesh, these sums have 0.87 states per eV and atom at the Fermi level.", "The resistivity times λ is 17.5 × 10⁻¹⁶ Ω m² in the ab plane and 16.6 along c, with a harmonic mean of 17.2."]}, "run_times": {"this_property": ["r²SCAN single point with band energies (9 atoms, 320 k-points, bands at 48 k-points): 11 s on 4 vCPUs (AMD EPYC).", "r²SCAN single point with band energies, 6 runs (9 atoms, 320 k-points): from 9 s (bands at 110 k-points) to 23 s (bands at 692 k-points) on 16 vCPUs (AMD EPYC), summing to 91 s.", "BoltzTraP2, band interpolation and Boltzmann transport, 4 runs (9 atoms): from 3 s (10 bands, 282 irreducible k-points) to 7 s (10 bands, 692 irreducible k-points) on 4 vCPUs (AMD EPYC), summing to 18 s.", "Together these used 26 vCPU-minutes."]}}